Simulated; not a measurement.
{"formula": "ZrO2", "space_group": "P2_1/c", "property": "a dopant's or impurity's charge states, levels and formation energy", "of": {"defect": "interstitial Ni"}, "series": ["Guests between the atoms in ZrO2 (P2_1/c)", "Ni between the atoms in different crystals"], "results": {"r²SCAN": {"method": {"name": "r²SCAN supercell at one k-point, searched from several starting structures in PBEsol, corrected for its size, and set against HSE06's band edges, with the energies of the states that are stable or nearly so from a larger supercell of 144 atoms", "program": "VASP 6.6.1 for the supercells and the alignment of the band edges, and our DFT code for the host's permittivities, gap in HSE06 and competing phases, with our own scripts for the search, the relaxations and the size correction", "known_error": "As it's run here, against 10 measured levels of interstitials (all in Si or Ge), this method was 0.08 eV off on average, or 7% of the gap (18% at worst), where guessing mid-gap is 27% off. Any that it didn't find in the gap (2) count as at its edge. That passed our mark. The tests of the method as it's run here weren't blind: the calculation, and our rules for which values count, were refined after results on those cases had been seen, though nothing was fitted to them. Formation energies were checked only for 8 interstitial 3d metals in Si, and were 0.43 eV (16%) from measured ones on average, and mostly too low.", "formation_energies": "They are VASP's, all lowered by 0.10 eV, which is our DFT code's difference from it on single points at a charge of +2, each with its own elements. That is because VASP's PAW files here are lighter. At a charge of 0 the shifted energy still lies about 0.10 eV below our DFT code's."}, "values": {"host_band_gap_in_HSE06_eV": 5.21, "stable_charges": [3, 2, 1, 0], "further_charges_may_be_stable": true, "transition_levels": [{"charges": "+3/+2", "above_valence_band_eV": 0.79, "below_conduction_band_eV": 4.42}, {"charges": "+2/+1", "above_valence_band_eV": 2.8, "below_conduction_band_eV": 2.41}, {"charges": "+1/0", "above_valence_band_eV": 3.83, "below_conduction_band_eV": 1.38}], "formation_energy_with_fermi_level_at_valence_band_top_eV": {"+3": -4.63, "+2": -3.84, "+1": -1.04, "0": 2.79}, "formation_energy_with_fermi_level_in_mid_gap_eV": 1.37, "growth_for_these_energies": {"favours_the_defect": "most", "chemical_potentials_from_elements_at_0_K_eV": {"Ni": 0.0}, "in_equilibrium_with": ["elemental Ni"]}, "unpaired_electrons": {"+3": 1, "+2": 0, "+1": 1, "0": 0}}, "bader_charges": {"method": "Bader's partition of r²SCAN's density in our DFT code, on VASP's structures and spins, in units of e. They are usually much smaller than formal charges.", "by_the_cell's_charge": {"+3": {"guest": 1.25, "nearest_neighbours": [{"element": "O", "count": 4, "mean_charge": -1.19, "in_the_perfect_crystal": -1.32}]}, "+2": {"guest": 0.97, "nearest_neighbours": [{"element": "O", "count": 4, "mean_charge": -1.25, "in_the_perfect_crystal": -1.32}]}, "+1": {"guest": 0.72, "nearest_neighbours": [{"element": "O", "count": 4, "mean_charge": -1.31, "in_the_perfect_crystal": -1.32}]}, "0": {"guest": 0.33, "nearest_neighbours": [{"element": "O", "count": 3, "mean_charge": -1.31, "in_the_perfect_crystal": -1.33}]}}}, "second_code": {"method": "Our DFT code repeated the stable states in r²SCAN as single points on VASP's structures and spins, with its own PAW files and its own energies of the elements. It then searched each for a lower electronic state, with the spin free and the atoms held. The structures, the band edges, any change in a larger supercell and any hydrogen-like estimate are taken from the first calculation, so those aren't checked.", "levels_above_valence_band": {"(+3/+2)": {"VASP_eV": 0.79, "dft_eV": 0.86, "difference_as_percent_of_the_gap": 1.3}, "(+2/+1)": {"VASP_eV": 2.8, "dft_eV": 2.85, "difference_as_percent_of_the_gap": 1.0}, "(+1/0)": {"VASP_eV": 3.83, "dft_eV": 3.88, "difference_as_percent_of_the_gap": 1.0}}, "formation_energy_from_the_elements_in_mid_gap": {"VASP_eV": 1.47, "dft_eV": 1.37, "difference_as_percent": -7.0}, "search_by_charge": {"+3": "It found no state more than 0.05 eV lower.", "+2": "It found no state more than 0.05 eV lower.", "+1": "It found no state more than 0.05 eV lower.", "0": "It found no state more than 0.05 eV lower."}}, "g0w0": {"method": "Our DFT code ran G₀W₀ from r²SCAN, without spin–orbit coupling, on the host's own cell, with a k-mesh of 3×3×3, and on the defect's closed shells, with the supercell's 72 sites and one k-point. A closed shell's quasiparticle gives the level with the atoms held, and our own code corrects that for the cell's size, taking its charge as a point. VASP's energy of the relaxation that follows is added where an electron leaves, and subtracted where one arrives. A level that takes several electrons at once is the mean of its steps. These levels weren't converged in the cell's size or checked against measurements, and a d or f level can depend strongly on the functional from which G₀W₀ starts.", "host's_gap_eV": 5.5, "levels": {"(+3/+2)": {"r²SCAN's_level_as_percent_of_HSE06's_gap": 15, "G₀W₀'s_level_above_its_valence_band_eV": 0.62, "as_percent_of_its_gap": 11, "steps": [{"from_charge": 2, "to_charge": 3, "G₀W₀'s_level_with_the_atoms_held_eV": 0.08, "r²SCAN's_relaxation_energy_eV": 0.61, "change_in_a_larger_supercell_eV": -0.06}]}, "(+2/+1)": {"r²SCAN's_level_as_percent_of_HSE06's_gap": 54, "G₀W₀'s_level_above_its_valence_band_eV": 2.84, "as_percent_of_its_gap": 52, "steps": [{"from_charge": 2, "to_charge": 1, "G₀W₀'s_level_with_the_atoms_held_eV": 3.94, "r²SCAN's_relaxation_energy_eV": 1.11, "change_in_a_larger_supercell_eV": 0.01}]}, "(+1/0)": {"r²SCAN's_level_as_percent_of_HSE06's_gap": 74, "G₀W₀'s_level_above_its_valence_band_eV": 3.95, "as_percent_of_its_gap": 72, "steps": [{"from_charge": 0, "to_charge": 1, "G₀W₀'s_level_with_the_atoms_held_eV": 2.44, "r²SCAN's_relaxation_energy_eV": 1.48, "change_in_a_larger_supercell_eV": 0.03}]}}}}, "HSE06": {"method": {"name": "HSE06 supercell at one k-point, with the atoms relaxed from where r²SCAN left them after a search in PBEsol, and also from where the other hybrid did, and corrected for its size, with r²SCAN's changes of energy in a larger supercell of 144 atoms", "program": "Our DFT code, after the semilocal runs in VASP 6.6.1, with our own scripts for the search, the relaxations and the size correction", "known_error": "As it's run here, against 9 measured levels of interstitials (all in Si or Ge), this method was 0.13 eV off on average, or 12% of the gap (28% at worst), where guessing mid-gap is 26% off. Any that it didn't find in the gap (2) count as at its edge. That missed our pass mark, since it lacked over a fifth of the levels. It gave no value for 1 more. The tests of the method as it's run here weren't blind: the calculation, and our rules for which values count, were refined after results on those cases had been seen, though nothing was fitted to them."}, "values": {"host_band_gap_eV": 5.29, "stable_charges": [3, 2, 1, 0], "further_charges_may_be_stable": true, "transition_levels": [{"charges": "+3/+2", "above_valence_band_eV": 0.52, "below_conduction_band_eV": 4.77}, {"charges": "+2/+1", "above_valence_band_eV": 2.8, "below_conduction_band_eV": 2.49}, {"charges": "+1/0", "above_valence_band_eV": 4.43, "below_conduction_band_eV": 0.86}], "capture_of_a_carrier": {"charge_before": 1, "captures": "hole", "zero_phonon_line_eV": 2.8, "relaxation_energy_eV": 1.32, "mean_phonon_energy_meV": 65, "huang_rhys_factor": 20.4, "classical_barrier_to_nonradiative_capture_eV": 0.42, "emission_peak_if_radiative_eV": 1.48, "emission_width_at_300_K_eV": 0.75}}}, "DD-RSH-CAM": {"method": {"name": "DD-RSH-CAM supercell at one k-point, with the atoms relaxed from where r²SCAN left them after a search in PBEsol, and also from where the other hybrid did, and corrected for its size, with r²SCAN's changes of energy in a larger supercell of 144 atoms", "program": "Our DFT code, after the semilocal runs in VASP 6.6.1, with our own scripts for the search, the relaxations and the size correction", "known_error": "As it's run here, against 9 measured levels of interstitials (all in Si or Ge), this method was 0.23 eV off on average, or 20% of the gap (54% at worst), and mostly too high, where guessing mid-gap is 26% off. Any that it didn't find in the gap (2) count as at its edge. That missed our pass mark, since it lacked over a fifth of the levels. It gave no value for 1 more. The tests of the method as it's run here weren't blind: the calculation, and our rules for which values count, were refined after results on those cases had been seen, though nothing was fitted to them."}, "values": {"host_band_gap_eV": 6.33, "stable_charges": null, "transition_levels": [{"charges": "+2/+1", "above_valence_band_eV": 4.03, "below_conduction_band_eV": 2.3}, {"charges": "+1/0", "above_valence_band_eV": 5.73, "below_conduction_band_eV": 0.59}], "capture_of_a_carrier": {"charge_before": 1, "captures": "hole", "zero_phonon_line_eV": 4.03, "relaxation_energy_eV": 1.08, "mean_phonon_energy_meV": 65, "huang_rhys_factor": 16.6, "classical_barrier_to_nonradiative_capture_eV": 2.01, "emission_peak_if_radiative_eV": 2.95, "emission_width_at_300_K_eV": 0.68}}}}, "formation_energy_from_the_elements_in_mid_gap": {"about": "The guest comes from its element at 0 K, and any atom that it replaces returns to its own, so no compound limits their chemical potentials. The Fermi level is in the middle of HSE06's gap, and each method has its own lowest charge there. The elements have r²SCAN's structures and magnetic orders in each method, but for weak moments and moves worth under 0.05 eV, and any change that r²SCAN found in a larger supercell is added in each. Unless it's noted otherwise, the r²SCAN and rev-vdW-DF2 values are VASP's, shifted by our DFT code's difference from it on single points in r²SCAN. The HSE06 value comes from the same code and supercells as its levels, with no dispersion forces. The rev-vdW-DF2 value comes from single points in VASP on r²SCAN's structures and spins, at each charge within 0.5 eV of the lowest in r²SCAN. HSE06's and rev-vdW-DF2's formation energies haven't been checked against measurements. HSE06's value rests on elemental Ni, and a hybrid is poorly suited to a magnetic metal.", "r²SCAN": {"program": "VASP, shifted towards our DFT code", "charge": 2, "energy_eV": 1.37}, "HSE06": {"program": "our DFT code", "charge": 2, "energy_eV": 0.84, "by_charge_with_fermi_level_at_valence_band_top_eV": {"+3": -4.96, "+2": -4.44, "+1": -1.64, "0": 2.79}}, "rev-vdW-DF2": {"program": "VASP, shifted towards our DFT code", "charge": 2, "energy_eV": 1.69}, "agreement": {"on_the_sign": "they agree", "spread_eV": 0.85, "spread_as_percent_of_the_mean_size": 65}}, "explaining_quantities": {"about": "These are for the first supercell, and the charges that came out stable, except those whose energy is only an estimate. Each functional relaxes from the last one's structure, and stops once it's predicted to gain under 8 meV more (16 in r²SCAN, after its first step), so distances may be a few hundredths of an Å off its own minimum, or still the last one's. One k-point can split bonds that should be equal, by as much as 6% for a soft centre in a narrow gap, and so a splitting of that size doesn't show a real distortion. A guest's move off its site may be false too. Orbitals are Kohn–Sham ones at the supercell's one k-point, which misses the band edges, and count from that functional's own valence-band top with no correction for the cell's charge, so they aren't transition levels. The nearest atoms needn't all be bonded.", "host_band_edges_on_r²SCAN's_structure_with_the_mean_potentials_aligned": {"r²SCAN": {"valence_band_top_eV": 0.0, "conduction_band_bottom_eV": 4.15}, "HSE06": {"valence_band_top_eV": -0.7, "conduction_band_bottom_eV": 4.51}}, "host_static_permittivity_in_r²SCAN_principal_values": [16.5, 21.0, 22.8], "r²SCAN": {"moments_and_shares": "within VASP's atomic spheres", "by_charge": {"+3": {"nearest_atoms_Å": {"O": [1.79, 1.79, 1.85, 1.85]}, "largest_move_of_a_host_atom_Å": 0.33, "the_cell's_moment_μB": 1, "moment_on_the_guest_μB": 0.71, "highest_filled_orbital": {"eV": -0.14, "percent_on_the_guest": 3}, "lowest_empty_orbital": {"eV": 0.59, "percent_on_the_guest": 68}}, "+2": {"no_atom_moved_in_this_functional": true, "nearest_atoms_Å": {"O": [1.85, 1.85, 1.85, 1.86]}, "largest_move_of_a_host_atom_Å": 0.26, "the_cell's_moment_μB": 0, "highest_filled_orbital": {"eV": 0.62, "percent_on_the_guest": 83}, "lowest_empty_orbital": {"eV": 2.86, "percent_on_the_guest": 65}}, "+1": {"no_atom_moved_in_this_functional": true, "nearest_atoms_Å": {"O": [1.97, 1.97, 1.98, 1.98]}, "largest_move_of_a_host_atom_Å": 0.22, "the_cell's_moment_μB": 1, "moment_on_the_guest_μB": 0.87, "highest_filled_orbital": {"eV": 1.95, "percent_on_the_guest": 65}, "lowest_empty_orbital": {"eV": 4.15, "percent_on_the_guest": 5}}, "0": {"no_atom_moved_in_this_functional": true, "nearest_atoms_Å": {"O": [1.86, 1.92, 2.01, 2.29]}, "largest_move_of_a_host_atom_Å": 0.16, "the_cell's_moment_μB": 0, "highest_filled_orbital": {"eV": 2.1, "percent_on_the_guest": 77}, "lowest_empty_orbital": {"eV": 4.32, "percent_on_the_guest": 2}}}}, "HSE06": {"moments_and_shares": "Hirshfeld's and Voronoi's, in our DFT code", "by_charge": {"+3": {"nearest_atoms_Å": {"O": [1.78, 1.78, 1.83, 1.83]}, "largest_move_of_a_host_atom_Å": 0.34, "the_cell's_moment_μB": 1, "moment_on_the_guest_μB": 0.88, "highest_filled_orbital": {"eV": -0.15, "percent_on_the_guest": 0}, "lowest_empty_orbital": {"eV": 2.27, "percent_on_the_guest": 74}}, "+2": {"nearest_atoms_Å": {"O": [1.84, 1.84, 1.86, 1.86]}, "largest_move_of_a_host_atom_Å": 0.28, "the_cell's_moment_μB": 0, "highest_filled_orbital": {"eV": 0.04, "percent_on_the_guest": 59}, "lowest_empty_orbital": {"eV": 4.81, "percent_on_the_guest": 56}}, "+1": {"nearest_atoms_Å": {"O": [1.97, 1.97, 2.0, 2.0]}, "largest_move_of_a_host_atom_Å": 0.22, "the_cell's_moment_μB": 1, "moment_on_the_guest_μB": 0.9, "highest_filled_orbital": {"eV": 1.53, "percent_on_the_guest": 48}, "lowest_empty_orbital": {"eV": 5.28, "percent_on_the_guest": 6}}, "0": {"nearest_atoms_Å": {"O": [1.87, 1.93, 2.02, 2.29]}, "largest_move_of_a_host_atom_Å": 0.18, "the_cell's_moment_μB": 0, "highest_filled_orbital": {"eV": 2.31, "percent_on_the_guest": 59}, "lowest_empty_orbital": {"eV": 5.45, "percent_on_the_guest": 2}}}}, "DD-RSH-CAM": {"moments_and_shares": "Hirshfeld's and Voronoi's, in our DFT code", "by_charge": {"+4": {"is_settled": false, "nearest_atoms_Å": {"O": [1.81, 1.82, 1.83, 1.83]}, "largest_move_of_a_host_atom_Å": 0.35, "the_cell's_moment_μB": 2, "moment_on_the_guest_μB": 1.27, "highest_filled_orbital": {"eV": -0.13, "percent_on_the_guest": 0}, "lowest_empty_orbital": {"eV": 3.23, "percent_on_the_guest": 0}}, "+2": {"is_settled": false, "nearest_atoms_Å": {"O": [1.93, 1.93, 1.97, 1.97]}, "largest_move_of_a_host_atom_Å": 0.3, "the_cell's_moment_μB": 2, "moment_on_the_guest_μB": 1.78, "highest_filled_orbital": {"eV": 0.08, "percent_on_the_guest": 10}, "lowest_empty_orbital": {"eV": 6.36, "percent_on_the_guest": 4}}, "+1": {"is_settled": false, "nearest_atoms_Å": {"O": [1.97, 1.97, 2.02, 2.02]}, "largest_move_of_a_host_atom_Å": 0.21, "the_cell's_moment_μB": 1, "moment_on_the_guest_μB": 1.0, "highest_filled_orbital": {"eV": 1.49, "percent_on_the_guest": 78}, "lowest_empty_orbital": {"eV": 6.27, "percent_on_the_guest": 7}}, "0": {"is_settled": false, "nearest_atoms_Å": {"O": [1.92, 1.97, 2.0, 2.26]}, "largest_move_of_a_host_atom_Å": 0.23, "the_cell's_moment_μB": 0, "moment_on_the_guest_μB": 0.77, "highest_filled_orbital": {"eV": 3.85, "percent_on_the_guest": 26}, "lowest_empty_orbital": {"eV": 6.38, "percent_on_the_guest": 10}}}}}, "structure": {"host": {"relaxed_in": "r²SCAN", "relaxed_by": "our DFT code", "cell": {"a": 5.153, "b": 5.225, "c": 5.33, "beta": 99.41}, "sites": [["Zr", "4e", 0.2239, 0.0421, 0.2903], ["O", "4e", 0.0504, 0.7427, 0.5221], ["O", "4e", 0.4311, 0.167, 0.6554]], "starting_structure": "a measured one from the Crystallography Open Database"}, "defect_in_r²SCAN": {"supercell_vectors_Å": [[6.014, -5.225, -5.27], [6.014, 5.225, -5.27], [3.43, 0.0, 10.51]], "the_16_nearest_atoms_from_the_guest_by_charge_Å": {"+3": [["O", -0.02, 0.79, -1.6], ["O", 0.03, -0.79, 1.6], ["O", 0.48, -1.59, -0.8], ["O", -0.48, 1.59, 0.8], ["Zr", 1.97, -0.22, -1.67], ["Zr", -1.97, 0.22, 1.67], ["O", 2.37, 1.24, -0.14], ["O", -2.37, -1.24, 0.14], ["Zr", 1.33, -2.49, 1.1], ["Zr", -1.33, 2.49, -1.1], ["O", -2.86, 1.29, -0.06], ["O", 2.86, -1.29, 0.06], ["Zr", 1.3, 2.84, 1.11], ["Zr", -1.3, -2.84, -1.11], ["O", -1.88, -1.33, -2.5], ["O", 1.88, 1.33, 2.5]], "+2": [["O", -0.02, 0.81, -1.67], ["O", 0.02, -0.81, 1.67], ["O", 0.46, -1.61, -0.79], ["O", -0.46, 1.61, 0.79], ["Zr", -1.91, 0.19, 1.64], ["Zr", 1.91, -0.2, -1.64], ["O", 2.4, 1.27, -0.14], ["O", -2.4, -1.28, 0.14], ["Zr", -1.31, 2.44, -1.11], ["Zr", 1.31, -2.45, 1.1], ["O", -2.85, 1.27, -0.07], ["O", 2.85, -1.28, 0.06], ["Zr", 1.3, 2.83, 1.1], ["Zr", -1.3, -2.84, -1.1], ["O", 1.89, 1.33, 2.5], ["O", -1.9, -1.34, -2.5]], "+1": [["O", -0.51, 1.7, 0.85], ["O", 0.5, -1.71, -0.84], ["O", -0.01, 0.86, -1.78], ["O", 0.01, -0.87, 1.78], ["Zr", 1.86, -0.2, -1.64], ["Zr", -1.86, 0.19, 1.64], ["O", 2.39, 1.27, -0.14], ["O", -2.39, -1.28, 0.14], ["Zr", -1.29, 2.41, -1.1], ["Zr", 1.28, -2.42, 1.09], ["O", -2.86, 1.27, -0.08], ["O", 2.85, -1.28, 0.07], ["Zr", 1.26, 2.82, 1.1], ["Zr", -1.27, -2.83, -1.11], ["O", 1.89, 1.33, 2.5], ["O", -1.9, -1.34, -2.5]], "0": [["O", -0.85, -1.33, 0.98], ["O", 1.44, 0.87, -0.92], ["O", -1.38, 1.47, 0.04], ["O", 1.09, 1.04, 1.72], ["Zr", 0.43, 2.57, 0.29], ["Zr", 0.85, -0.63, -2.41], ["Zr", -2.58, -0.16, 0.71], ["Zr", 2.64, -0.18, 0.69], ["Zr", 0.47, -2.75, 0.19], ["O", 2.13, -1.71, -0.79], ["O", -0.89, 0.5, -2.66], ["O", -0.27, -2.23, -1.76], ["Zr", -0.01, -0.6, 2.92], ["O", 1.56, -1.7, 1.92], ["O", -1.74, 0.47, 2.59], ["Zr", -2.07, 2.04, -1.96]]}}}, "notes": {"on all the methods": ["Charges from +4 to 0 were calculated, in a supercell of 72 atoms whose images lie 9.6 Å apart. There, at one mean-value k-point, away from Γ, VASP relaxed 89 defect structures with PBEsol, and then, with r²SCAN, the best at each charge that the defect held. A relaxation stops, often at its first step in the second functional, once it is predicted to gain under 4 meV more in the first or 8 meV in the second (16 after its first step), and that gain is counted. One that runs out of steps may have up to 50 meV left. The size correction (after Kumagai and Oba) uses a static permittivity of 17 to 23 by axis. Of the structures in PBEsol, 48 began from random places, at charges of +3, +2, +1 and 0. Where PBEsol left other forms near the best there, the lowest few were relaxed in r²SCAN too. Last, eight in PBEsol began from the best structure of a nearby charge. That stage found no clearly lower state that is counted. Since the first supercell's size can decide between close structures, one more of them, at a charge of +3, was relaxed in r²SCAN in a larger one too. No clearly lower state came of that.", "Only its likeliest places and some random ones were calculated, so a lower one may have been missed.", "A guest that takes a host atom's site, and leaves that atom between the others, can count as this defect too, but the search often misses such forms. The values aren't compared with those of the two as separate defects, which may cost less.", "Only the nearest neighbours are listed, so longer bonds may be left out.", "Every value leaves out spin–orbit coupling, which in r²SCAN hardly changes the host's gap.", "The host was relaxed with its symmetry kept. On a coarser k-mesh that both codes took, VASP's gap with the supercell's PAW files differs from our DFT code's in HSE06 by +0.003 eV (+0.1%), and in DD-RSH-CAM by +0.014 eV (+0.2%).", "DD-RSH-CAM's share of exact exchange comes from the electronic permittivity in r²SCAN, and wasn't made self-consistent. Fitted to the screening in the random-phase approximation on r²SCAN's bands, its inverse range is 1.47 Å⁻¹.", "The search can still miss a lower structure. In 91 settled defects of a random sample, twelve further random starting structures at each charge that they held lowered the least energy at some Fermi level by over 0.1 eV in 11, in r²SCAN's first supercell. The median of those falls was 0.4 eV (17% of the gap), and the largest 1.9 eV. Counting unstable charges too, 27 of 424 states fell by over 0.1 eV. This record's values include no such further random structures.", "To scale any error here, 0.1 eV is 1.9% of this crystal's gap in HSE06. The tests and other runs of ours that the methods' notes cite mostly used earlier builds of the programs."], "on r²SCAN": ["Aligned by the mean electrostatic potential, HSE06's valence-band top lies 0.70 eV below r²SCAN's, and its conduction-band bottom 0.36 eV above r²SCAN's, whose gap is 4.15 eV with the supercell's settings. Unless it is said below, a deep level stays put while those edges move, so its depth changes by that edge's shift.", "With r²SCAN, VASP also relaxed the states that are stable or nearly so in a larger supercell, of 144 atoms whose images lie 12.5 Å apart, and corrected them likewise. That changed their energies by +0.03 eV at +3, −0.03 eV at +2, −0.02 eV at +1 and 0.00 eV at 0. The results include those changes, while the structures and the relaxation that follows a capture are the first cell's. Any other charge takes the change of the nearest one that was repeated. Counting from the valence-band top, the first cell alone gave (+3/+2) at 0.85 eV; (+2/+1) at 2.79 eV; (+1/0) at 3.81 eV.", "At a charge of +2, it has 4 O at 1.85 Å. At a charge of +1, with one unpaired electron and 79% of the atoms' spin on one Ni, it has 4 O at 1.97 Å. At a charge of +3, with one unpaired electron and 68% of the atoms' spin on one Ni, it has 4 O at 1.79 to 1.85 Å. At a charge of 0, it has 3 O at 1.86 to 2.01 Å.", "At a charge of +4 it or the atoms near it can rearrange, but the best such structure that was found isn't stable: it has 6 O at 1.83 to 2.01 Å.", "At a charge of +1 the defect can capture a hole from the valence-band top, which frees 2.80 eV. The atoms then move, by 1.6 amu^½ Å in mass-weighted distance, and give 1.10 eV to phonons, so the emission peaks at 1.70 eV. Of that relaxation, 0.34 eV is the correction for the cell's size, mostly for the ions' polarisation beyond it. The motion and its forces are only those within the cell. By the forces that set off that motion, the phonons' mean energy is 63 meV, and so the Huang–Rhys factor is 18. That makes the band 0.62 eV wide at half its height in the cold, and 0.68 eV at 300 K. The two states' parabolas cross 0.66 eV up, which is the classical barrier to capture without light. Any error in HSE06's gap passes into these energies. Stiff modes rule the phonons' mean energy, so the Huang–Rhys factor is a lower bound. This isn't the light of a transition within Ni's own d or f shells, which wasn't calculated. The hole is taken from its band's edge, though by this method it first traps itself in this crystal, by 0.38 eV, which would lower the zero-phonon line by as much. In our tests of an earlier version of this method in GaN, emission peaks were 0.15 to 0.9 eV too low, or 4 to 26% of its gap.", "Where Ni has a partly filled d or f shell, its levels are less sure, since r²SCAN misplaces such a shell. At a charge of +4 a state with two unpaired electrons lay lowest in PBEsol, but had some of its charge in a band. So the one that was kept, with no unpaired electrons, may be an excited state, and that charge more stable than it seems. No run was made at a negative charge, since the search stops where PBEsol shows no level of the defect's own for more electrons, so such a state isn't ruled out.", "No formation energy is given at a charge of +4, where the spin that lay lowest in PBEsol had some of its charge in a band, so that the one that was kept may be an excited state.", "With the Fermi level less than 1.92 eV above the valence-band top its energy is below zero, so it would form until it had pushed the Fermi level back.", "HSE06 often makes so wide a gap too narrow, by a few tenths of an eV or, in the widest, by over 2 eV, so levels may lie further from one edge or both than is given, and one just inside the true gap may be missed. The edges' error also passes into the formation energies of charged states, and of those with a shallow or localised carrier.", "The chemical potentials rest on energies at 0 K in r²SCAN, by our DFT code, of the elements, the host and any competing phases, each relaxed within its symmetry and searched for lower magnetic states in small cells. Those phases were picked from lists of known and predicted crystals by earlier calculations and learned potentials' estimates, so one may have been missed. Unmeasured cells that seem to be only the host with a little of the guest weren't counted."], "on HSE06": ["Our DFT code then relaxed the perfect cell and eight of the defect's structures in HSE06, on the same lattice. The perfect cell's atoms moved by up to 0.01 Å, which gained 0.04 eV, and the defect's structures were given the same moves beforehand. The valence-band top and the gap of 5.29 eV are HSE06's by our DFT code for the crystal's own cell, whose atoms were relaxed likewise, but on a k-mesh and with its symmetry kept. That widened the gap by 0.08 eV.", "At each structure's end our DFT code searched for a lower electronic state, with the net spin free. The atoms were held in that search, so it can miss a state that is lower only once they have moved. For the states that count it found none more than 0.03 eV lower.", "At a charge of +2 the defect was also relaxed from the structure and spin that it has in DD-RSH-CAM, which gave no clearly lower state that it holds tightly. At a charge of 0 the defect was also relaxed from the structure and spin that it has in DD-RSH-CAM, which gave no clearly lower state that it holds tightly.", "With r²SCAN, VASP also relaxed the states that are stable or nearly so in a larger supercell, of 144 atoms whose images lie 12.5 Å apart, and corrected them likewise. That changed their energies by +0.03 eV at +3, −0.03 eV at +2, −0.02 eV at +1 and 0.00 eV at 0. HSE06 wasn't run in that cell, and its energies at those charges are given the same changes. Any other charge takes the change of the nearest one that was repeated.", "As the Fermi level rises through the gap, the defect's charge goes from +3 to +2, then +1, then 0. (+3/+2) lies 0.52 eV above the valence-band top and 4.77 eV below the conduction-band bottom. (+2/+1) lies 2.80 eV above the valence-band top and 2.49 eV below the conduction-band bottom. (+1/0) lies 4.43 eV above the valence-band top and 0.86 eV below the conduction-band bottom. No negative state was found to be stable in the gap.", "Counting from the valence-band top, the study from r²SCAN's energies, in HSE06's gap of 5.21 eV on r²SCAN's structure, has (+3/+2) at 0.79 eV; (+2/+1) at 2.80 eV; (+1/0) at 3.83 eV.", "At a charge of +2, it has 4 O at 1.85 Å. At a charge of +3, with one unpaired electron and 80% of the atoms' spin on one Ni, it has 4 O at 1.78 to 1.83 Å. At a charge of +1, with one unpaired electron and 82% of the atoms' spin on one Ni, it has 4 O at 1.97 to 2.00 Å. At a charge of 0, it has 3 O at 1.87 to 2.02 Å.", "At a charge of +4 it can rearrange, but the best such structure that was found misses being stable by 0.76 eV where it comes nearest: it has 6 O at 1.80 to 1.96 Å.", "The defect's own relaxation in HSE06 gained 0.07 eV at +4, 0.03 eV at +3, 0.02 eV at +2, 0.01 eV at +1 and 0.02 eV at 0.", "At a charge of +1 the defect can capture a hole from the valence-band top, which frees 2.80 eV. The atoms then move, by 1.7 amu^½ Å in mass-weighted distance, and give 1.32 eV to phonons, so the emission peaks at 1.48 eV. Of that relaxation, 0.37 eV is the correction for the cell's size, mostly for the ions' polarisation beyond it. The motion and its forces are only those within the cell. By the forces that set off that motion, the phonons' mean energy is 65 meV, and so the Huang–Rhys factor is 20. That makes the band 0.69 eV wide at half its height in the cold, and 0.75 eV at 300 K. The two states' parabolas cross 0.42 eV up, which is the classical barrier to capture without light. Any error in HSE06's gap passes into these energies. Stiff modes rule the phonons' mean energy, so the Huang–Rhys factor is a lower bound. This isn't the light of a transition within Ni's own d or f shells, which wasn't calculated. This hybrid's light, as it's calculated here, wasn't checked against measurement.", "Where Ni has a partly filled d or f shell, its levels are less sure, since its starting structures and spins come from semilocal functionals, and a hybrid too can misplace such a shell. No run was made at a negative charge, since the search stops where PBEsol shows no level of the defect's own for more electrons, so such a state isn't ruled out.", "HSE06 often makes so wide a gap too narrow, by a few tenths of an eV or, in the widest, by over 2 eV, so levels may lie further from one edge or both than is given, and one just inside the true gap may be missed."], "on DD-RSH-CAM": ["Our DFT code then relaxed the perfect cell and eight of the defect's structures in DD-RSH-CAM, on the same lattice. The perfect cell's atoms moved by up to 0.06 Å, which gained 0.17 eV, and the defect's structures were given the same moves beforehand. The valence-band top and the gap of 6.33 eV are DD-RSH-CAM's by our DFT code for the crystal's own cell, whose atoms were relaxed likewise, but on a k-mesh and with its symmetry kept. That widened the gap by 0.17 eV. DD-RSH-CAM's share of exact exchange falls from 100% at short range to 21% at long range, which is the inverse of the crystal's electronic permittivity, and is half way between at 0.3 Å. Where a band edge is made of d levels whose shell isn't full, DD-RSH-CAM's gap can be far too wide: by 1 to 3 eV in the monoxides from MnO to NiO (Liu et al., 2020, J. Phys.: Condens. Matter 32, 015502). In our tests it is 0.7 eV too wide in TiO₂, whose shell is empty, and in LiCoO₂, whose cobalt has no moment, it is 6.5 eV where HSE06 gives 4.2.", "At a charge of +4 the last holes include some on the host's atoms, up to 6.0 Å from the guest. Their level of 0.99 eV is hardly deeper, if at all, than that of a hole in the perfect crystal, which we estimate at 1.12 eV. So that charge isn't counted. Whether a charge more positive than +2 is stable isn't known.", "At each structure's end our DFT code searched for a lower electronic state, with the net spin free. The atoms were held in that search, so it can miss a state that is lower only once they have moved. At a charge of +2 the state that counts is that search's, with two unpaired electrons, and lies 0.63 eV below the state with no net spin from which the search began, which is part of its gain on relaxing. At a charge of 0 the state that counts is that search's, with opposed moments and no net spin, and lies 0.62 eV below the state with no net spin from which the search began, which is part of its gain on relaxing.", "At a charge of +2 the defect was also relaxed from the structure and spin that it has in HSE06, which gave no clearly lower state that it holds tightly. At a charge of 0 the defect was also relaxed from the structure and spin that it has in HSE06, which gave no clearly lower state that it holds tightly.", "With r²SCAN, VASP also relaxed the states that are stable or nearly so in a larger supercell, of 144 atoms whose images lie 12.5 Å apart, and corrected them likewise. That changed their energies by +0.03 eV at +3, −0.03 eV at +2, −0.02 eV at +1 and 0.00 eV at 0. DD-RSH-CAM wasn't run in that cell, and its energies at those charges are given the same changes. Any other charge takes the change of the nearest one that was repeated.", "As the Fermi level rises through the gap, the defect's charge seems to go from +4 to +2, then +1, then 0. (+4/+2) isn't settled, and came out 0.99 eV above the valence-band top and 5.34 eV below the conduction-band bottom. It takes more than one electron at once, but there the charge +3 lies 0.04 eV higher, so near that a negative U isn't shown. (+2/+1) lies 4.03 eV above the valence-band top and 2.30 eV below the conduction-band bottom. (+1/0) lies 5.73 eV above the valence-band top and 0.59 eV below the conduction-band bottom. No negative state was found to be stable in the gap.", "Counting from the valence-band top, the study from r²SCAN's energies, in HSE06's gap of 5.2 eV, has (+3/+2) at 0.79 eV; (+2/+1) at 2.80 eV; (+1/0) at 3.83 eV. That puts (+3/+2) 4.42 eV, (+2/+1) 2.41 eV and (+1/0) 1.38 eV below HSE06's conduction-band bottom.", "At a charge of +2, with two unpaired electrons and 89% of the atoms' spin on one Ni, it has 4 O at 1.93 to 1.97 Å. At a charge of +1, with one unpaired electron and 84% of the atoms' spin on one Ni, it has 4 O at 1.97 to 2.02 Å. At a charge of +4, with two unpaired electrons and 77% of the atoms' spin on one Ni and one O, it has 4 O at 1.83 Å. At a charge of 0, it has 4 O at 1.92 to 2.26 Å.", "The defect's own relaxation in DD-RSH-CAM gained 0.92 eV at +4, 0.14 eV at +3, 0.74 eV at +2, 0.05 eV at +1 and 0.80 eV at 0.", "At a charge of +1 the defect can capture a hole from the valence-band top, which frees 4.03 eV. The atoms then move, by 1.9 amu^½ Å in mass-weighted distance, and give 1.08 eV to phonons, so the emission peaks at 2.95 eV. Of that relaxation, 0.35 eV is the correction for the cell's size, mostly for the ions' polarisation beyond it. The motion and its forces are only those within the cell. By the forces that set off that motion, the phonons' mean energy is 65 meV, and so the Huang–Rhys factor is 17. That makes the band 0.62 eV wide at half its height in the cold, and 0.68 eV at 300 K. The two states' parabolas cross 2.0 eV up, which is the classical barrier to capture without light. Any error in DD-RSH-CAM's gap passes into these energies. Stiff modes rule the phonons' mean energy, so the Huang–Rhys factor is a lower bound. This isn't the light of a transition within Ni's own d or f shells, which wasn't calculated. This hybrid's light, as it's calculated here, wasn't checked against measurement.", "Where Ni has a partly filled d or f shell, its levels are less sure, since its starting structures and spins come from semilocal functionals, and a hybrid too can misplace such a shell. No run was made at a negative charge, since the search stops where PBEsol shows no level of the defect's own for more electrons, so such a state isn't ruled out.", "The search can miss holes that are trapped on separate anions, and the hybrid was given a further start for them only where its notes say so, on one choice of atoms. So a state with several holes may lie lower than any here, by some tenths of an eV or more, which would move or add levels on the valence band's side.", "No charge more positive than +4 was calculated, though it may reach one, so a level may be missing, and the formation energy too high."]}, "run_times": ["HSE06 single point, with a search for lower states, in our DFT code (72 atoms): 16 s on one H200.", "HSE06 relaxation, with a search for lower states, in our DFT code (72 atoms): 21 s on one H200.", "HSE06 band edges of the host in our DFT code (12 atoms): 12 s on 16 vCPUs (AMD EPYC).", "HSE06 relaxation of the host's own cell in our DFT code (12 atoms): 41 s on 8 vCPUs (AMD EPYC).", "HSE06 band edges of the host in our DFT code (12 atoms): 31 s on 8 vCPUs (Intel Xeon).", "HSE06 relaxation, with a search for lower states, in our DFT code, 8 runs (73 atoms): 804 to 3,840 s each on 8 vCPUs (AMD EPYC, Intel Xeon).", "DD-RSH-CAM single point, with a search for lower states, in our DFT code (72 atoms): 27 s on one H200.", "DD-RSH-CAM relaxation, with a search for lower states, in our DFT code (72 atoms): 20 s on one H200.", "DD-RSH-CAM band edges of the host in our DFT code (12 atoms): 20 s on 16 vCPUs (AMD EPYC).", "DD-RSH-CAM relaxation of the host's own cell in our DFT code (12 atoms): 230 s on 8 vCPUs (Intel Xeon).", "DD-RSH-CAM band edges of the host in our DFT code (12 atoms): 51 s on 8 vCPUs (AMD EPYC).", "DD-RSH-CAM relaxation, with a search for lower states, in our DFT code, 9 runs (72 to 73 atoms): 641 to 15,649 s each on 8 vCPUs (AMD EPYC, Intel Xeon).", "HSE06 single point, with a search for lower states, in our DFT code (73 atoms): 133 s on 8 vCPUs (AMD EPYC).", "DD-RSH-CAM single point, with a search for lower states, in our DFT code (73 atoms): 1,305 s on 8 vCPUs (Intel Xeon).", "HSE06 single point of a reference in our DFT code (1 atoms): 104 s on 8 vCPUs (AMD EPYC).", "r²SCAN single point, with a search for lower states, in our DFT code, 5 runs (72 to 73 atoms): 62 to 140 s each on 8 vCPUs (AMD EPYC, Intel Xeon).", "r²SCAN single point of a reference in our DFT code (1 atoms): 5 s on 8 vCPUs (AMD EPYC).", "G₀W₀ of the host in our DFT code (12 atoms): 22 s on 16 vCPUs (AMD EPYC).", "G₀W₀ of a doped supercell in our DFT code, 2 runs (73 atoms): 83 to 139 s each on 16 vCPUs (Intel Xeon)."]}